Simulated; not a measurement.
{"formula": "MnF3", "space_group": "C2/c", "property": "orbital make-up of the electronic states", "method": {"name": "r²SCAN+U (U = 1.7 eV on Mn), with Löwdin's projections of the states", "program": "our DFT code", "known_error": "In our tests on eleven compounds of Cr to Ni, VASP's U, which acts on other orbitals than our DFT code's, gave the d states 1 to 9 points more of the valence edge, in one made the lowest empty state another band's, and moved the d states' centre up by up to 0.4 eV and the anion's p down by up to 0.6 in the five where those were compared, while another choice of orbitals often changes a share by 10 to 60% of itself."}, "notes": ["Our DFT code projects the states on free atoms' orbitals, made orthogonal by Löwdin's method, and our own script averages over energy, so counts and shares are approximate.", "A shell's centre is the mean energy of the middle 80% of its filled states, over all its element's atoms, and its marks are the means around their 10% and 90% points. Its count includes its share of the bonds, so a formally empty shell has one too.", "What a shell has below the lowest energy that is counted, as in the 2s bands of N, O and F, is left out, so its count can be short.", "Energies are from the valence-band top, and states are counted down to −12 eV. A shell may have gaps between its marks, so its centre is a mean and needn't be a level. Weight in a distant band can pull a mark far out, and the centre too.", "The U lowers the filled states of the shell that it acts on and raises the empty ones, so these figures depend on its size.", "The shares of the highest filled and the lowest empty state are means over any states that are degenerate with them. Those within 0.3 eV can differ, since a flatter band nearby can outweigh that state.", "The rest of the states lies in shells that aren't named, such as most elements' outer s, or in no orbital, as between the atoms. Most metals' empty p shells aren't projected on, so their neighbours' counts and shares take in part of that weight.", "The remaining notes are on the crystal's structure and ground state.", "In our tests on five chlorides and bromides, the gap in r²SCAN with a U was up to 1.5 eV too narrow. We have tested no fluoride, whose gap may be several eV too narrow.", "r²SCAN+U can choose the wrong magnetic order, or give one to a crystal that really has none."], "caution": "The crystal's structure or ground state is in some doubt; see the notes after the results.", "structure": {"cell": {"a": 8.902, "b": 5.048, "c": 5.514, "beta": 125.23}, "sites": [["Mn", "4c", 0.25, 0.25, 0], ["F", "4e", 0, 0.6304, 0.25], ["F", "8f", 0.1929, 0.0378, 0.2606]], "relaxed_in": "r²SCAN+U (U = 1.7 eV on Mn)", "starting_structure": "a measured one from the Crystallography Open Database"}, "values": {"filled_shells": {"Mn 3d": {"electrons_per_atom": 4.7, "centre_eV": -3.85, "lower_mark_eV": -6.3, "upper_mark_eV": -1.2}, "F 2p": {"electrons_per_atom": 5.6, "centre_eV": -4.04, "lower_mark_eV": -6.1, "upper_mark_eV": -2.4}}, "shares_within_0.3_eV_of_the_valence_band_top_percent": {"Mn 3d": 56, "F 2p": 40, "the rest": 4}, "shares_within_0.3_eV_of_the_conduction_band_bottom_percent": {"Mn 3d": 69, "F 2p": 25, "the rest": 7}, "shares_of_the_highest_filled_state_percent": {"Mn 3d": 55, "F 2p": 41, "the rest": 4}, "shares_of_the_lowest_empty_state_percent": {"Mn 3d": 70, "F 2p": 23, "the rest": 7}, "other_spins_edge_below_the_valence_band_top_eV": 2.56, "other_spins_edge_above_the_conduction_band_bottom_eV": 2.69, "top_and_bottom_have_opposite_spins": false}, "ground_state": {"method": "r²SCAN+U", "program": "our DFT code", "energy_above_hull_meV_per_atom": 0, "magnetic_order": "ferromagnetic"}, "notes_on_the_results": {"notes": ["The remaining notes are on the crystal's structure and ground state.", "The electrons with a U may settle in several states, and this is the lowest that a search found in this cell."]}, "run_times": {"this_property": ["Our DFT code, r²SCAN+U single point with density of states (8 atoms, 7×7×7 k-mesh, 14×14×14 k-mesh for the density of states, spin-polarised): 30 s on 16 vCPUs (AMD EPYC)."]}}